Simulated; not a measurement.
{"formula": "NaLi2SbCl6", "space_group": "R3", "property": "orbital make-up of the electronic states", "method": {"name": "r²SCAN, with Löwdin's projections of the states", "program": "our DFT code", "known_error": "In our tests on 61 crystals, our DFT code and VASP agreed within 0.05 eV on a centre and 1 point on a share nine times in ten, but another choice of orbitals often changes a share by 10 to 60% of itself, and typically moves a centre by 0.1 eV, or by 0.3 for an early metal's d and 0.7 for a metal's p."}, "notes": ["Our DFT code projects the states on free atoms' orbitals, made orthogonal by Löwdin's method, and our own script averages over energy, so counts and shares are approximate.", "A shell's centre is the mean energy of the middle 80% of its filled states, over all its element's atoms, and its marks are the means around their 10% and 90% points. Its count includes its share of the bonds, so a formally empty shell has one too.", "Energies are from the valence-band top, and states are counted down to −17 eV. A shell may have gaps between its marks, so its centre is a mean and needn't be a level. Weight in a distant band can pull a mark far out, and the centre too.", "The shares of the highest filled and the lowest empty state are means over any states that are degenerate with them. Those within 0.3 eV can differ, since a flatter band nearby can outweigh that state.", "The rest of the states lies in shells that aren't named, such as most elements' outer s, or in no orbital, as between the atoms. Most metals' empty p shells aren't projected on, so their neighbours' counts and shares take in part of that weight.", "These states are calculated without spin–orbit coupling, which would split Sb 5p.", "The remaining notes are on the crystal's structure and ground state.", "The gap of a halide in r²SCAN is typically 25 to 35% too narrow, by our tests.", "With spin–orbit coupling a gap in r²SCAN is usually too narrow, so it needn't be nearer the real one than the gap without."], "structure": {"cell": {"a": 6.696, "c": 18.009}, "sites": [["Na", "3a", 0, 0, 0], ["Li", "3a", 0, 0, 0.1901], ["Li", "3a", 0, 0, 0.7173], ["Sb", "3a", 0, 0, 0.5125], ["Cl", "9b", 0.0383, 0.3445, 0.7736], ["Cl", "9b", 0.0545, 0.7051, 0.2689]], "relaxed_in": "r²SCAN", "starting_structure": "a calculated one from the Alexandria database"}, "values": {"filled_shells": {"Sb 5s": {"electrons_per_atom": 1.9, "centre_eV": -6.91, "lower_mark_eV": -11.4, "upper_mark_eV": -0.1}, "Sb 5p": {"electrons_per_atom": 1.9, "centre_eV": null, "lower_mark_eV": null, "upper_mark_eV": -2.9}, "Cl 3p": {"electrons_per_atom": 5.6, "centre_eV": -2.09, "lower_mark_eV": -3.7, "upper_mark_eV": -1.0}}, "shares_within_0.3_eV_of_the_valence_band_top_percent": {"Cl 3p": 77, "Sb 5s": 20, "Sb 5p": 1, "the rest": 2}, "shares_within_0.3_eV_of_the_conduction_band_bottom_percent": {"Sb 5p": 62, "Cl 3p": 24, "the rest": 14}, "shares_of_the_highest_filled_state_percent": {"Cl 3p": 78, "Sb 5s": 19, "Sb 5p": 1, "the rest": 2}, "shares_of_the_lowest_empty_state_percent": {"Sb 5p": 59, "Cl 3p": 22, "Sb 5s": 1, "the rest": 18}}, "ground_state": {"method": "r²SCAN", "program": "our DFT code", "energy_above_hull_meV_per_atom": 28, "magnetic_order": "none"}, "notes_on_the_results": {"notes": ["Part of Sb 5p lies far down, among the s bands, which pull its lower mark down to −14.4 eV, and can pull its centre too, which comes out at −4.92 eV, so neither is given as a value."]}, "run_times": {"this_property": ["Our DFT code, r²SCAN single point with density of states (10 atoms, 5×5×5 k-mesh, 10×10×10 k-mesh for the density of states): 16 s on 16 vCPUs (AMD EPYC)."]}}